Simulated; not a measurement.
{"formula": "TiTa2S6", "space_group": "C2/m", "property": "one free layer's structure and bands, and the energy to peel it off the crystal", "method": {"name": "r²SCAN+rVV10", "program": "dft", "known_error": "In our tests its exfoliation energies lay within the wide scatter of measurements for three crystals and 35% under the one measurement for a fourth, and of gapless layers only graphene has been compared, whose work function it put 0.3 eV too low."}, "notes": ["The layer's values leave out spin–orbit coupling.", "The shortest contact between the crystal's layers is S–S.", "The layer was relaxed with about 14 Å of vacuum between its images, keeping its symmetry, and wasn't tested for distortions or unstable vibrations. Its cell is converged to about 0.3% by its stress, with any steps made between relaxations in fixed cells.", "The space group and the ground state are the bulk crystal's, as are the sizes of the errors in the later notes, though their warnings about the method hold for the layer too."], "caution": "Some of these results are doubtful; see the notes after them.", "values": {"exfoliation_energy_meV_per_Å2": 21.0, "exfoliation_energy_meV_per_atom": 69, "exfoliation_energy_from_a_better_stacking_meV_per_Å2": 22.8, "layer_band_gap_eV": 0.0, "layer_states_at_fermi_level_per_eV_per_atom": 0.41, "layer_work_function_eV": 5.33, "layer_magnetic_order": "none", "layer_thickness_between_outermost_nuclei_Å": 2.99, "layer_strain_when_freed_percent": 0.0, "layer_spacing_in_the_crystal_Å": 6.03, "shortest_contact_between_layers_Å": 3.59}, "structure": {"free_layer": {"layer_group_in_its_standard_setting": "c2/m11", "cell": {"a": 3.375, "b": 8.95, "gamma": 100.87}, "columns": ["element", "x", "y", "height_Å"], "atoms": [["Ti", 0.0, 0.0, 0.0], ["Ta", 0.6642, 0.3284, -0.018], ["Ta", 0.3358, 0.6716, 0.018], ["S", 0.2228, 0.4456, -1.496], ["S", 0.8898, 0.7796, -1.486], ["S", 0.5544, 0.1088, -1.473], ["S", 0.4456, 0.8912, 1.473], ["S", 0.1102, 0.2204, 1.486], ["S", 0.7772, 0.5544, 1.496]], "relaxed_in": "r²SCAN+rVV10"}, "bulk_crystal": {"cell": {"a": 15.539, "b": 3.375, "c": 7.171, "beta": 108.05}, "sites": [["Ti", "2a", 0, 0, 0], ["Ta", "4i", 0.3362, 0, 0.6692], ["S", "4i", 0.1647, 0, 0.0831], ["S", "4i", 0.168, 0, 0.5848], ["S", "4i", 0.4995, 0, 0.7548]], "relaxed_in": "r²SCAN+rVV10", "starting_structure": "a calculated one from the Alexandria database"}}, "ground_state": {"method": "r²SCAN+rVV10", "program": "dft", "energy_above_hull_meV_per_atom": 15, "magnetic_order": "none"}, "notes_on_the_results": {"notes": ["By an estimate from runs of rigid layers, the crystal would gain 1.8 meV/Å² by sliding its layers to another stacking."]}, "run_times": {"this_property": ["r²SCAN+rVV10 single point, 12 runs (9 atoms): from 10 s (112 k-points, cell with vacuum) to 39 s (1,232 k-points) on 16 vCPUs (AMD EPYC), summing to 4.8 min.", "r²SCAN+rVV10 relaxation in a fixed cell, 4 runs (9 atoms, 112 k-points, cell with vacuum, 4 steps): 14 to 22 s each on 16 vCPUs (AMD EPYC), summing to 69 s.", "r²SCAN+rVV10 single point with band energies (9 atoms, 112 k-points, bands at 157 k-points, cell with vacuum): 18 s on 16 vCPUs (AMD EPYC).", "Together these used 1.7 vCPU-hours."]}}